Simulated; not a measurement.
{"formula": "Ni6GaSi", "space_group": "P4/mmm", "property": "magnetic ground state among collinear orders", "method": {"name": "r²SCAN", "program": "dft", "known_error": "On metals of V to Ni other than oxides and halides in our tests, it told rightly whether a magnet has a net moment or is an antiferromagnet in 82 of 96, made strong magnets' net moments 14% too large on average, and gave moments to 13 of 22 that have no magnetic order. Its competing phases and elements may have used any of our builds. Put on one zero, their energies agreed within 0.13 meV per atom in nine of ten, but about one magnetic run in fifty ended in another state."}, "notes": ["The moments are spins alone, and a site's is that within a sphere whose radius is about 0.4 of its atom's shortest bond.", "A label such as Ni1 counts that element's sites, in the structure's order.", "Moments that are too large can reverse the polarisation's sign, as they do in iron.", "In our tests r²SCAN made most magnetic metals' net moments too large, a few by over half. A weak moment can be several times too large, and even a large one may not be real."], "caution": "Some of these results are doubtful; see the notes after them.", "values": {"magnetic_order": "ferromagnetic", "kind_of_order_is_decided_in_this_method": true, "net_moment_μB_per_formula_unit": 1.27, "magnetisation_T": 0.17, "site_moments_μB": {"Ni1": 0.26, "Ni2": 0.27, "Ni3": 0.26}, "spin_polarisation_at_fermi_level_percent": -74, "list_of_orders": [{"order": "parallel spins", "energy_meV_per_magnetic_atom": 0}, {"order": "no moments", "energy_meV_per_magnetic_atom": 11.9}]}, "structure": {"cell": {"a": 3.503, "c": 7.001}, "sites": [["Ni", "1a", 0, 0, 0], ["Ni", "1b", 0, 0, 0.5], ["Ni", "4i", 0, 0.5, 0.2582], ["Ga", "1c", 0.5, 0.5, 0], ["Si", "1d", 0.5, 0.5, 0.5]], "relaxed_in": "r²SCAN", "starting_structure": "a calculated one from the Materials Project"}, "ground_state": {"method": "r²SCAN", "program": "dft", "energy_above_hull_meV_per_atom": 0}, "notes_on_the_results": {"notes": ["By their coarse meshes of k-points, the list's energies can be several meV off.", "The polarisation is averaged over about 0.1 eV, and is negative since it favours the minority spin.", "DFT often gives a metal weak moments that the real one lacks, so this one's may not be real.", "This is the lowest state found from seven collinear starts. The list's distances and energies, per Ni, are from rougher runs with fewer k-points, on the structure relaxed from parallel spins. With the full k-points, and relaxed only where that promised a gain, the best other state lies 12.7 meV per Ni higher."]}}